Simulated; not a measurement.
{"formula": "LiMgBr3", "space_group": "C2/m", "property": "Bader charges", "method": {"name": "r²SCAN+rVV10, with Bader's analysis of the density", "program": "our DFT code", "known_error": "In our tests on over 100 crystals, our DFT code's and VASP's mean charges of an element differed by 0.01 e in the median, and by about 0.3 e at most, in perchlorates, where our DFT code's match a calculation with all the electrons."}, "notes": ["A Bader charge is not an oxidation state: in a salt it's usually smaller, and in an alloy it also counts how the atoms share the space.", "Our own script averages the atoms' charges, and gives any maximum of the density on a bond between two like atoms of a non-metal or metalloid to those atoms.", "The remaining notes are on the crystal's structure and ground state.", "The gap of a halide in r²SCAN+rVV10 is typically 25 to 35% too narrow, by our tests."], "structure": {"cell": {"a": 6.655, "b": 11.585, "c": 6.669, "beta": 109.71}, "sites": [["Li", "4g", 0, 0.1657, 0], ["Mg", "4h", 0, 0.3347, 0.5], ["Br", "4i", 0.2609, 0, 0.2558], ["Br", "8j", 0.2475, 0.3236, 0.2546]], "relaxed_in": "r²SCAN+rVV10", "starting_structure": "a calculated one from the Alexandria database"}, "values": {"mean_charges_e": {"Li": 0.91, "Mg": 1.72, "Br": -0.88}, "mean_basin_volumes_Å3": {"Li": 3.9, "Mg": 5.9, "Br": 37.0}}, "ground_state": {"method": "r²SCAN+rVV10", "program": "our DFT code", "energy_above_hull_meV_per_atom": 30, "magnetic_order": "none"}, "run_times": {"this_property": ["Our DFT code, r²SCAN+rVV10 single point with Bader charges (10 atoms, 180 k-points): 7 s on 16 vCPUs (Intel Xeon)."]}}